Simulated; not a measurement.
{"formula": "Zr3NbRh2", "space_group": "P4/mmm", "property": "optical response and colour of a metal", "method": {"name": "r²SCAN", "program": "dft", "known_error": "In our tests on 21 metals, its reflectance near 633 nm missed the measured one by 4 percentage points in the median, but by 19 to 28 in copper, TiN and AuAl₂, and in an earlier test by 38 in VN."}, "notes": ["The spectrum is that of independent particles, without local fields or spin–orbit coupling. The free electrons' damping isn't calculated, but taken as 0.1 eV. The transitions between bands are smeared by 0.1 eV, and their lifetimes, which would smooth peaks and dips, are left out.", "A reflectance is a flat surface's at normal incidence, and the colour is that of its mirror reflection in daylight. They and ε are means over polarisations. The film is free-standing and has that mean ε, and the sunlight is AM1.5G. The sphere is far smaller than the wavelength, and a value for a range is a mean over photon energy.", "The lowest plasmon is taken as the first energy at which ε₁ rises through zero with an ε₂ under 2, or under 5 if that zero is sharp. The strongest peak of energy loss can lie far higher. Over 8 eV ε₁ often grazes zero, so the plasmon can be many eV wide, and another zero could have counted. Its energy hasn't been tested against measurement."], "values": {"unscreened_plasma_energy_of_free_electrons_eV": 4.42, "least_unscreened_plasma_energy_over_polarisations_eV": 2.9, "polarisation_of_plasmon_and_onset": "across c", "lowest_plasmon_eV": 11.25, "interband_onset_eV": null, "reflectance_percent": {"450 nm": 49, "550 nm": 57, "633 nm": 63, "650 nm": 64}, "permittivity_at_633_nm": {"ε1": -7.8, "ε2": 21}, "interband_ε2": {"0.5 eV": 88, "0.75 eV": 64, "1 eV": 53, "1.25 eV": 40, "1.5 eV": 30, "2 eV": 20, "3 eV": 14, "5 eV": 14}, "plasmonic_quality_−ε1/ε2_at_633_nm": 0.37, "colour_CIELAB": {"L*": 80, "a*": 2, "b*": 8, "C*": 9}, "sunlight_absorbed_by_an_opaque_piece_percent": 36, "daylight_through_a_10_nm_film_percent": 24, "width_of_hyperbolic_range_eV": 0.0, "absorption_of_a_small_sphere_in_water_um2_per_um3": {"400 to 700 nm": 16, "700 to 1350 nm": 3.9}, "mean_interband_ε2_from_800_to_2500_nm": 53}, "structure": {"cell": {"a": 3.324, "c": 10.043}, "sites": [["Zr", "1a", 0, 0, 0], ["Zr", "2g", 0, 0, 0.3235], ["Nb", "1d", 0.5, 0.5, 0.5], ["Rh", "2h", 0.5, 0.5, 0.1541]], "relaxed_in": "r²SCAN", "starting_structure": "a calculated one from the Alexandria database"}, "ground_state": {"method": "r²SCAN", "program": "dft", "energy_above_hull_meV_per_atom": 42, "magnetic_order": "none"}, "notes_on_the_results": {"notes": ["The free electrons' plasma energy is 4.42 eV (5.0 across c and 2.9 along c). The plasmon is given for light polarised across c, where the crystal conducts best. That polarisation's ε₁ first rises through zero at 3.02 eV, but with an ε₂ of 13 that is too damped to count as a plasmon. The lowest zero that is sharp, or has little loss, is the plasmon at 11.25 eV.", "For light polarised across c, the ε₂ of the transitions between bands is already over 1 at 0.3 eV, the lowest energy that is looked at, so no onset is given. A clear window, in which it stays under 1 just above the plasmon, is looked for only where the plasmon lies under 5 eV.", "At 633 nm, depending on the polarisation, it reflects 67% across c and 57% along c, a contrast of 10 points.", "The absorption of a small sphere of it in water has no strong, clear peak between 0.5 and 5 eV, but rises to 38 μm² per μm³ by 5 eV. The sphere's plasmon needs ε₁ near −3.5 and a small ε₂.", "From 2.58 eV to 3.02 eV, ε₁ is negative for one polarisation and positive for another, and that is the widest of several such stretches. But to count as hyperbolic it has to be larger in size than ε₂ in both, and no such range is 0.05 eV wide. Within that stretch it comes nearest at 2.64 eV, where ε is −0.72 + 14i across c and 0.94 + 16i along c."]}, "run_times": {"this_property": ["r²SCAN single point with independent-particle optics (6 atoms, 486 k-points, 107 bands, k·p interpolation between the k-points): 65 s on 4 vCPUs (AMD EPYC)."]}}